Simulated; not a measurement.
{"formula": "U2TiS5", "space_group": "Pnma", "property": "Bader charges", "method": {"name": "r²SCAN, with Bader's analysis of the density", "program": "our DFT code", "known_error": "In our tests on over 100 crystals, our DFT code's and VASP's mean charges of an element differed by 0.01 e in the median, and by about 0.3 e at most, in perchlorates, where our DFT code's match a calculation with all the electrons."}, "notes": ["Sites are numbered by element in the order of the structure's list, and are given only where an element's atoms differ by 0.05 e or more.", "A Bader charge is not an oxidation state: in a salt it's usually smaller, and in an alloy it also counts how the atoms share the space.", "Our own script averages the atoms' charges, and gives any maximum of the density on a bond between two like atoms of a non-metal or metalloid to those atoms.", "Electrons between the atoms, as in an electride, count as an atom's unless the density has a maximum there.", "The values leave out spin–orbit coupling.", "The remaining notes are on the crystal's structure and ground state.", "A partly filled 5f shell has several states in r²SCAN, and a calculation can end in one that is up to 0.1 eV per atom above the lowest, with another gap and another ranking of the magnetic orders.", "The ground state's moments on uranium are the spins alone, without the orbital moments that spin–orbit coupling brings. The real moments on uranium, and their order, may be quite different, or they may vanish.", "r²SCAN puts the filled 5f levels of uranium too high and the empty ones too low, which can close a gap, and then makes its magnetic order unreliable.", "Without a U, r²SCAN can turn an insulating sulfide or selenide with moments into a metal, as r²SCAN did GaV₄S₈ in our tests, though most such metals had no gap in HSE06 either.", "r²SCAN can give a metal moments that are too large, or that the real one lacks, and can choose the wrong order."], "structure": {"cell": {"a": 11.1, "b": 7.967, "c": 7.162}, "sites": [["U", "8d", 0.1713, 0.0003, 0.0625], ["Ti", "4c", 0.4947, 0.25, 0.0783], ["S", "4c", 0.2074, 0.25, 0.3481], ["S", "4c", 0.3114, 0.25, 0.8641], ["S", "4c", 0.4951, 0.25, 0.4405], ["S", "8d", 0.0721, 0.0319, 0.679]], "relaxed_in": "r²SCAN", "starting_structure": "a calculated one from the Materials Project"}, "values": {"mean_charges_e": {"U": 1.96, "Ti": 1.79, "S": -1.14}, "charges_of_unlike_sites_e": {"S1": -1.2, "S2": -1.2, "S3": -1.14, "S4": -1.09}, "mean_basin_volumes_Å3": {"U": 19.4, "Ti": 9.5, "S": 22.0}}, "ground_state": {"method": "r²SCAN", "program": "our DFT code", "energy_above_hull_meV_per_atom": 50, "magnetic_order": "ferromagnetic"}, "notes_on_the_results": {"notes": ["The remaining notes are on the crystal's structure and ground state.", "Spin–orbit coupling takes the ground state's density of states at the Fermi level from 0.23 to 0.37 per eV per atom."]}, "run_times": {"this_property": ["Our DFT code, r²SCAN single point with Bader charges, stopped by an error (32 atoms, 150 k-points, spin-polarised): 5.9 min on 16 vCPUs (AMD EPYC).", "Our DFT code, r²SCAN single point with Bader charges (32 atoms, 150 k-points, spin-polarised): 19 min on 32 vCPUs (AMD EPYC).", "Together these used 12 vCPU-hours."]}}